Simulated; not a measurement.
{"formula": "Nb2Ir2GaSb", "space_group": "I-42d", "property": "elastic stiffness", "method": {"name": "r²SCAN, from the stresses under strains of about 1% with the atoms relaxed, at 0 K", "program": "dft", "known_error": "In our tests of r²SCAN on semiconductors and insulators without moments, the bulk modulus was typically 6% from the measured one (167 crystals), and the shear modulus 4%, mostly too high (57)."}, "notes": ["The constants are the independent ones, in Voigt's notation, with x along a and y in the plane of a and b.", "The first three moduli are a polycrystal's, as Hill's means of Reuss's and Voigt's bounds, and they give the sound speeds and the Debye temperature. The hydrostatic bulk modulus is a single crystal's, in the limit of zero pressure. The minimum conductivity is Cahill's estimate of what vibrations alone would carry in the same solid fully disordered, at high temperature, and isn't the crystal's.", "An elastically stable crystal can still have unstable vibrations.", "The values leave out spin–orbit coupling.", "The remaining notes are on the crystal's structure and ground state.", "In an intermetallic compound, boride, carbide or silicide of a transition metal, the gap in r²SCAN can be too wide as well as too narrow."], "structure": {"cell": {"a": 6.107, "c": 12.198}, "sites": [["Nb", "8c", 0, 0, 0.2445], ["Ir", "8d", 0.2458, 0.25, 0.125], ["Ga", "4a", 0, 0, 0], ["Sb", "4b", 0, 0, 0.5]], "relaxed_in": "r²SCAN", "starting_structure": "a calculated one from the Open Quantum Materials Database"}, "values": {"bulk_modulus_GPa": 191, "shear_modulus_GPa": 78.6, "young_modulus_GPa": 207, "poisson_ratio": 0.32, "elastically_stable": true, "elastic_constants_GPa": {"C11": 280, "C12": 148, "C13": 147, "C33": 276, "C44": 88.1, "C66": 89.7}, "density_g_per_cm3": 11.1, "hydrostatic_bulk_modulus_GPa": 191, "bulk_modulus_bounds_GPa": [191, 191], "shear_modulus_bounds_GPa": [77.8, 79.5], "universal_anisotropy_index": 0.11, "bulk_over_shear_modulus": 2.43, "young_moduli_along_x_y_z_GPa": [178, 178, 175], "linear_compressibilities_along_x_y_z_per_TPa": [1.72, 1.72, 1.78], "longitudinal_sound_speed_km_per_s": 5.16, "transverse_sound_speed_km_per_s": 2.66, "mean_sound_speed_km_per_s": 2.98, "debye_temperature_K": 332, "minimum_lattice_thermal_conductivity_W_per_m_K": 0.82}, "ground_state": {"method": "r²SCAN", "program": "dft", "energy_above_hull_meV_per_atom": 0, "magnetic_order": "none"}, "run_times": {"this_property": ["r²SCAN relaxation in a fixed cell for the elastic constants, 4 runs (12 atoms, 245 k-points): from 28 s to 55 s (both of those: 4 steps) on 16 vCPUs (AMD EPYC), summing to 2.6 min."]}}